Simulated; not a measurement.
{"material": "amorphous Ba₀.₆La₀.₄O₁.₂ on InGaAs₂", "family": "amorphous insulators on silicon, germanium and other cubic channels", "design": {"channel": "InGaAs2", "host": "Ba", "guest": "La", "share": 0.4, "nitrogen": 0}, "what": "one cell of amorphous Ba₀.₆La₀.₄O₁.₂", "formula": "Ba24La16O48", "method": "Quenched from the melt with the learned potential PET-MAD, which also gave the vibrations, and relaxed with its cell in r²SCAN (our DFT code). The gap with vibrations is from one snapshot, so its difference from the gap at rest is noisy. A gap is at Γ. It passes over one filled level for every 20 anions, and up to as many empty ones that are spread over fewer than ten atoms. The optical permittivity is from r²SCAN in VASP.", "check_against_measurements": {"summary": "This method failed its check, against internal photoemission from one group on 12 channels and photoemission from seven groups on silicon. Between channels, a change in the insulator's conduction edge over the channel's valence edge was 0.68 eV off (root mean square), where 0.5 was allowed and predicting no change gives 0.70. A change of insulator was 0.69 eV off for electrons, against 0.64, and 0.87 for holes, against 0.92. Without silica, both were about twice as far off as predicting no change. Against internal photoemission, the conduction edges of insulators other than silica lay 0.5 eV too low on silicon, on average, and 0.5 eV too high on germanium. Barriers for holes were 0.7 eV too high on average, and Al₂O₃'s and HfO₂'s on silicon 0.9 to 2.3 eV too high. Nine of the alloy channels weren't compared, SiGe among them. The channel's gap, which the barrier for electrons subtracts, is unchecked, as are the density, the permittivity and the bonds.", "properties": {}}, "caveats": ["By our own rule, a cell is partly crystallised if its cations' strongest Bragg peak is over half a perfect crystal's. Glassy ones have 0.15 to 0.4 of it, and some lie between.", "The hybrid's gaps of these glasses can miss those of real films by about 2 eV either way. Silica's is 9.9 eV against a measured 8.9 (Afanas'ev and Stesmans, 2000)."], "quench_ps": 13.8, "partly_crystallised": false, "density_g_cm3": 5.167, "optical_permittivity_zz": 3.598, "gap_ev": {"r2scan": 2.386, "hse06": 3.266, "dielectric_dependent_pbe0": 4.211, "dielectric_dependent_pbe0_with_vibrations": 4.054}, "cations": {"Ba": {"anions_around": 4.958, "median_bond_angstrom": 2.674}, "La": {"anions_around": 5.625, "median_bond_angstrom": 2.424}}, "largest_force_left_ev_angstrom": 0.032, "structure_from_learned_potential": {"lattice_angstrom": [[12.655, 0.0, 0.0], [0.0, 12.655, 0.0], [0.0, 0.0, 12.655]], "sites_fractional": [["Ba", 0.5991, 0.6209, 0.1453], ["O", 0.6705, 0.8182, 0.5166], ["O", 0.5355, 0.0342, 0.4848], ["Ba", 0.0774, 0.327, 0.2576], ["O", 0.3694, 0.086, 0.7158], ["La", 0.3115, 0.4451, 0.6532], ["La", 0.8003, 0.6829, 0.4596], ["O", 0.3974, 0.3834, 0.5093], ["Ba", 0.9522, 0.8467, 0.6943], ["O", 0.6527, 0.2705, 0.8737], ["O", 0.6515, 0.3548, 0.3689], ["O", 0.1081, 0.1455, 0.6562], ["Ba", 0.4722, 0.1954, 0.8653], ["La", 0.0252, 0.2747, 0.7916], ["O", 0.1349, 0.4261, 0.7611], ["O", 0.7702, 0.1868, 0.5216], ["O", 0.6356, 0.3452, 0.6396], ["Ba", 0.5183, 0.536, 0.4511], ["Ba", 0.4516, 0.8448, 0.9611], ["O", 0.8852, 0.382, 0.8785], ["O", 0.8988, 0.3587, 0.1628], ["Ba", 0.9845, 0.492, 0.0177], ["Ba", 0.4961, 0.8754, 0.3845], ["O", 0.173, 0.8258, 0.7358], ["La", 0.8531, 0.534, 0.7451], ["O", 0.9865, 0.1658, 0.378], ["O", 0.9342, 0.7785, 0.3635], ["Ba", 0.9687, 0.7603, 0.1641], ["O", 0.7763, 0.8319, 0.7925], ["O", 0.1185, 0.1856, 0.9182], ["O", 0.726, 0.5628, 0.5916], ["Ba", 0.5052, 0.3535, 0.2135], ["O", 0.3716, 0.8685, 0.5356], ["O", 0.1405, 0.9214, 0.3989], ["Ba", 0.1175, 0.7219, 0.4342], ["O", 0.6263, 0.7839, 0.0372], ["O", 0.3983, 0.2431, 0.0637], ["La", 0.7948, 0.489, 0.2448], ["O", 0.7121, 0.5947, 0.8366], ["Ba", 0.0483, 0.4788, 0.534], ["O", 0.6454, 0.0676, 0.7031], ["O", 0.8828, 0.1326, 0.8131], ["O", 0.1689, 0.739, 0.2285], ["Ba", 0.1159, 0.6321, 0.7831], ["Ba", 0.7058, 0.9522, 0.1425], ["O", 0.4528, 0.5345, 0.252], ["O", 0.461, 0.8292, 0.765], ["O", 0.2992, 0.9617, 0.0504], ["Ba", 0.5659, 0.4621, 0.7822], ["La", 0.9628, 0.9678, 0.358], ["O", 0.9067, 0.3398, 0.6343], ["Ba", 0.2501, 0.3374, 0.958], ["La", 0.209, 0.9123, 0.2135], ["La", 0.4892, 0.9775, 0.6586], ["O", 0.6849, 0.6261, 0.3288], ["Ba", 0.5299, 0.2388, 0.5093], ["O", 0.7726, 0.0038, 0.3341], ["La", 0.7643, 0.3935, 0.5141], ["O", 0.3599, 0.0016, 0.2907], ["O", 0.4401, 0.589, 0.6575], ["La", 0.7879, 0.7268, 0.9482], ["Ba", 0.253, 0.5572, 0.2254], ["La", 0.7233, 0.9996, 0.5154], ["O", 0.841, 0.6113, 0.1136], ["Ba", 0.7946, 0.2012, 0.2928], ["O", 0.5407, 0.0194, 0.0102], ["Ba", 0.971, 0.0651, 0.0227], ["Ba", 0.629, 0.7248, 0.6948], ["La", 0.9608, 0.1615, 0.5561], ["O", 0.0368, 0.965, 0.186], ["Ba", 0.26, 0.0385, 0.4904], ["O", 0.6645, 0.4151, 0.1191], ["O", 0.789, 0.1375, 0.087], ["O", 0.8748, 0.5022, 0.4112], ["O", 0.1588, 0.4362, 0.1004], ["O", 0.1311, 0.4819, 0.359], ["La", 0.7684, 0.3045, 0.0113], ["O", 0.952, 0.6505, 0.623], ["O", 0.9415, 0.6366, 0.8719], ["O", 0.2112, 0.6071, 0.5981], ["Ba", 0.1994, 0.0302, 0.8017], ["La", 0.3256, 0.7442, 0.6581], ["Ba", 0.7258, 0.0021, 0.8806], ["O", 0.9095, 0.9822, 0.5452], ["La", 0.7489, 0.2236, 0.7243], ["O", 0.3882, 0.3726, 0.8025], ["O", 0.8552, 0.8863, 0.0298], ["La", 0.4124, 0.0775, 0.1234]]}, "structure_after_r2scan": {"lattice_angstrom": [[13.005, 0.231, 0.084], [0.231, 12.598, 0.195], [0.084, 0.195, 12.336]], "sites_fractional": [["Ba", 0.5885, 0.6194, 0.1455], ["O", 0.6712, 0.821, 0.5128], ["O", 0.5425, 0.0369, 0.4829], ["Ba", 0.0766, 0.2968, 0.2367], ["O", 0.366, 0.0866, 0.7151], ["La", 0.3155, 0.447, 0.644], ["La", 0.8034, 0.6881, 0.4518], ["O", 0.4074, 0.3862, 0.5026], ["Ba", 0.942, 0.848, 0.7078], ["O", 0.6485, 0.276, 0.8784], ["O", 0.6484, 0.3561, 0.3776], ["O", 0.1061, 0.1444, 0.655], ["Ba", 0.4777, 0.1937, 0.8653], ["La", 0.0266, 0.2731, 0.7856], ["O", 0.13, 0.423, 0.7608], ["O", 0.771, 0.1867, 0.529], ["O", 0.6433, 0.3616, 0.6444], ["Ba", 0.5266, 0.5373, 0.453], ["Ba", 0.4583, 0.8497, 0.969], ["O", 0.8775, 0.3742, 0.8681], ["O", 0.8954, 0.3552, 0.1528], ["Ba", 0.9853, 0.4847, 0.0059], ["Ba", 0.5046, 0.8784, 0.3863], ["O", 0.1751, 0.823, 0.7306], ["La", 0.8498, 0.5368, 0.7418], ["O", 0.9718, 0.1633, 0.3686], ["O", 0.9337, 0.7819, 0.3509], ["Ba", 0.9882, 0.7539, 0.1571], ["O", 0.7622, 0.8366, 0.7873], ["O", 0.1145, 0.1865, 0.9225], ["O", 0.7341, 0.5709, 0.59], ["Ba", 0.505, 0.3527, 0.2221], ["O", 0.3804, 0.873, 0.5391], ["O", 0.1363, 0.9359, 0.4014], ["Ba", 0.1065, 0.7424, 0.4615], ["O", 0.6312, 0.7901, 0.0443], ["O", 0.3935, 0.2487, 0.0727], ["La", 0.8, 0.4949, 0.2366], ["O", 0.7121, 0.5946, 0.8413], ["Ba", 0.0465, 0.469, 0.5238], ["O", 0.629, 0.0859, 0.7116], ["O", 0.8861, 0.1218, 0.801], ["O", 0.1736, 0.7324, 0.2547], ["Ba", 0.1104, 0.6292, 0.7692], ["Ba", 0.7119, 0.9477, 0.1498], ["O", 0.4484, 0.5359, 0.2528], ["O", 0.4565, 0.8264, 0.7687], ["O", 0.3069, 0.96, 0.0574], ["Ba", 0.5625, 0.4657, 0.7934], ["La", 0.96, 0.9694, 0.3482], ["O", 0.9099, 0.3369, 0.6253], ["Ba", 0.2486, 0.3396, 0.9538], ["La", 0.2118, 0.9058, 0.2227], ["La", 0.4891, 0.9795, 0.6615], ["O", 0.6843, 0.6279, 0.3227], ["Ba", 0.5398, 0.2396, 0.5277], ["O", 0.7721, 0.0081, 0.3371], ["La", 0.7666, 0.3978, 0.5103], ["O", 0.3529, 0.0018, 0.2971], ["O", 0.44, 0.5868, 0.6553], ["La", 0.787, 0.726, 0.952], ["Ba", 0.2459, 0.5376, 0.2491], ["La", 0.7251, 0.9996, 0.5202], ["O", 0.8555, 0.6129, 0.1069], ["Ba", 0.7879, 0.206, 0.2933], ["O", 0.5377, 0.0239, 0.0132], ["Ba", 0.9646, 0.0636, 0.0154], ["Ba", 0.6274, 0.7249, 0.6942], ["La", 0.9582, 0.1528, 0.5552], ["O", 0.045, 0.9563, 0.1769], ["Ba", 0.2619, 0.0441, 0.4906], ["O", 0.6643, 0.4202, 0.1252], ["O", 0.7852, 0.1347, 0.0853], ["O", 0.8776, 0.5071, 0.4051], ["O", 0.1561, 0.4493, 0.0935], ["O", 0.1372, 0.4165, 0.3631], ["La", 0.7648, 0.3086, 0.0127], ["O", 0.9565, 0.6601, 0.612], ["O", 0.9359, 0.6428, 0.8617], ["O", 0.2169, 0.6083, 0.5907], ["Ba", 0.2015, 0.0273, 0.804], ["La", 0.3297, 0.745, 0.6606], ["Ba", 0.7211, 0.0049, 0.8851], ["O", 0.9075, 0.9745, 0.5434], ["La", 0.7521, 0.229, 0.7297], ["O", 0.3892, 0.3746, 0.8009], ["O", 0.857, 0.8846, 0.025], ["La", 0.4081, 0.0792, 0.1294]]}, "run_times": ["r²SCAN and HSE06 on the channel's crystal in our DFT code (8 atoms): 279 s on 16 vCPUs (AMD EPYC).", "melt, quench and vibrations of the glass with PET-MAD, 6 runs (88 atoms): 822 to 1,468 s each on 4 vCPUs (AMD EPYC, Intel Xeon).", "r²SCAN relaxation of the glass in our DFT code, 6 runs (88 atoms): 167 to 626 s each on 16 vCPUs (AMD EPYC, Intel Xeon).", "levels of the glass in our DFT code, once with HSE06 and twice with dielectric-dependent PBE0, 6 runs (88 atoms): 311 to 459 s each on 16 vCPUs (AMD EPYC, Intel Xeon).", "melt and quench of the insulator on the channel with PET-MAD, 10 runs (221 atoms): 669 to 2,112 s each on 16 vCPUs (AMD EPYC, Intel Xeon).", "r²SCAN relaxation of the stack in our DFT code, 10 runs (221 atoms): 348 to 689 s each on 16 vCPUs (AMD EPYC, Intel Xeon)."]}